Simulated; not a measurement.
{"formula": "Ba3Ti2TaO9", "space_group": "P-3m1", "property": "band gap", "method": {"name": "HSE06, without phonons or spin–orbit coupling", "program": "dft", "known_error": "In our tests HSE06 and r²SCAN disagreed on which magnets are half-metals, as on Co₂MnSi and Co₂FeSi, and we have no test of one spin's gap against measurement."}, "notes": ["HSE06 exaggerates a metal's splitting of the spins, and can make a half-metal of one that really has no such gap, or no moments.", "The calculation keeps the crystal's symmetry, so it could miss a gap that needs orbitals or charges to order, or atoms to pair.", "The remaining notes are on the crystal's structure and ground state.", "r²SCAN+U can choose the wrong magnetic order, or give one to a crystal that really has none.", "A U can give moments to a compound with one d electron that really has none, as it does the metal SrVO₃, and VO₂, whose ions really pair."], "caution": "Some of these results are doubtful; see the notes after them.", "values": {"band_gap_eV": 0.0, "gap_of_one_spin_eV": 3.99, "sizes_of_the_largest_moments_within_atomic_spheres_μB": {"Ti": 0.49}}, "structure": {"cell": {"a": 5.721, "c": 6.99}, "sites": [["Ba", "1a", 0, 0, 0], ["Ba", "2d", "1/3", "2/3", 0.3312], ["Ti", "2d", "1/3", "2/3", 0.8432], ["Ta", "1b", 0, 0, 0.5], ["O", "3e", 0.5, 0, 0], ["O", "6i", 0.1653, 0.8347, 0.6656]], "relaxed_in": "r²SCAN+U (U = 1.4 eV on Ti)", "starting_structure": "a guess, made by putting other elements into another crystal's structure, and relaxing or resizing it with learned potentials"}, "ground_state": {"method": "r²SCAN+U", "program": "dft", "energy_above_hull_meV_per_atom": 3, "band_gap_eV": 0.0, "band_gap_with_spin_orbit_eV": 0.0, "magnetic_order": "ferromagnetic", "kind_of_order_is_decided_in_this_method": false}, "notes_on_the_results": {"notes": ["It is a half-metal in HSE06: the minority spin has a gap of 3.99 eV, with the Fermi level about 3.7 eV above the gap's lower edge.", "HSE06's state is the lower of two that were found with the d or f orbitals filled differently, by 1 meV per atom.", "In r²SCAN+U it is a half-metal too.", "The remaining notes are on the crystal's structure and ground state.", "The magnetic order is undecided, since the lowest states are too close to rank with confidence.", "The Ti ions lie on a symmetry axis and, by a rough count from the net moment, may have their d level partly filled, and no run started from a Jahn–Teller distortion that alternates from ion to ion. So r²SCAN+U could have missed a gap that needs such a distortion, or an order of the orbitals or charges.", "The ground state's Fermi level lies about 0.8 eV above a gap of about 2.2 eV, with 1 electron between them for every 15 atoms.", "The crystal comes out as a metal with its U, which suits insulators: a U favours moments, and an order of charges or orbitals that would open a gap can be missed."]}, "run_times": {"this_property": ["HSE06 single point with band energies, 2 runs (15 atoms, 100 k-points, bands at 6 k-points, spin-polarised): 4.5 to 6.7 min each on 16 vCPUs (AMD EPYC).", "PBEsol+U single point, 2 runs (15 atoms, 18 k-points, spin-polarised): 9 s each on 4 vCPUs (AMD EPYC).", "PBEsol+U search for the lowest filling of the orbitals (15 atoms, 18 k-points, spin-polarised, light settings): 45 s on 4 vCPUs (AMD EPYC).", "Together these used 3.1 vCPU-hours."]}}